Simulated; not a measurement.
{"formula": "BaLa3Mn4O12", "space_group": "Im-3m", "property": "orbital make-up of the electronic states", "method": {"name": "r²SCAN+U (U = 1.7 eV on Mn), with Löwdin's projections of the states", "program": "our DFT code", "known_error": "In our tests on eleven compounds of Cr to Ni, VASP's U, which acts on other orbitals than our DFT code's, gave the d states 1 to 9 points more of the valence edge, in one made the lowest empty state another band's, and moved the d states' centre up by up to 0.4 eV and the anion's p down by up to 0.6 in the five where those were compared, while another choice of orbitals often changes a share by 10 to 60% of itself."}, "notes": ["Our DFT code projects the states on free atoms' orbitals, made orthogonal by Löwdin's method, and our own script averages over energy, so counts and shares are approximate.", "A shell's centre is the mean energy of the middle 80% of its filled states, over all its element's atoms, and its marks are the means around their 10% and 90% points. Its count includes its share of the bonds, so a formally empty shell has one too.", "What a shell has below the lowest energy that is counted, as in the 2s bands of N, O and F, is left out, so its count can be short.", "Energies are from the Fermi level, and states are counted down to −12 eV, or −17 for Ba 5p. A shell may have gaps between its marks, so its centre is a mean and needn't be a level. Weight in a distant band can pull a mark far out, and the centre too.", "The U lowers the filled states of the shell that it acts on and raises the empty ones, so these figures depend on its size.", "Densities of states are of both spins, and are converged to about 5%, except beside narrow peaks and in dips. Those at the Fermi level are averaged over about 0.1 eV, so beside a steep edge they take in its tail.", "The rest of the states lies in shells that aren't named, such as most elements' outer s, or in no orbital, as between the atoms. Most metals' empty p shells aren't projected on, so their neighbours' counts and shares take in part of that weight.", "The empty d shell of Ba is projected on for the shares, and not for the counts.", "The d shells of Ba and La are wide enough to take in part of the neighbours' states, so their weight in the filled states and at the Fermi level can be too high.", "The f shell of La is empty in the free atom, so its count is mixed in from other states, and its weight in the filled states and at the Fermi level depends much on the projection.", "These states are calculated without spin–orbit coupling, which would split Ba 5p.", "The remaining notes are on the crystal's structure and ground state.", "r²SCAN+U can choose the wrong magnetic order, or give one to a crystal that really has none."], "caution": "The crystal's structure or ground state is in some doubt; see the notes after the results.", "values": {"filled_shells": {"Ba 5p": {"electrons_per_atom": 5.9, "centre_eV": -12.05, "lower_mark_eV": -12.1, "upper_mark_eV": -10.1}, "La 5d": {"electrons_per_atom": 1.1, "centre_eV": -4.28, "lower_mark_eV": -6.3, "upper_mark_eV": -2.4}, "La 4f": {"electrons_per_atom": 0.2, "centre_eV": -3.31, "lower_mark_eV": -5.7, "upper_mark_eV": -2.1}, "Mn 3d": {"electrons_per_atom": 4.9, "centre_eV": -4.56, "lower_mark_eV": -6.6, "upper_mark_eV": -1.6}, "O 2p": {"electrons_per_atom": 5.0, "centre_eV": -4.01, "lower_mark_eV": -6.4, "upper_mark_eV": -2.2}}, "states_at_the_fermi_level_per_eV_per_atom": 0.079, "mean_states_per_eV_per_atom_in_ranges_from_the_fermi_level": {"−1.5 to 0 eV": 0.093, "−0.3 to 0 eV": 0.079, "0 to 0.3 eV": 0.078, "0 to 1.5 eV": 0.089}, "shares_at_the_fermi_level_percent": {"Mn 3d": 53, "O 2p": 40, "the rest": 7}, "states_at_the_fermi_level_per_eV_per_atom_of_its_element": {"Ba 5d": 0.002, "La 5d": 0.002, "La 4f": 0.001, "Mn 3d": 0.21, "O 2p": 0.052}}, "structure": {"cell": {"a": 7.813}, "sites": [["Ba", "2a", 0, 0, 0], ["La", "6b", 0, 0.5, 0.5], ["Mn", "8c", 0.25, 0.25, 0.25], ["O", "24h", 0, 0.2563, 0.2563]], "relaxed_in": "r²SCAN+U (U = 1.7 eV on Mn)", "starting_structure": "a calculated one from the Alexandria database"}, "ground_state": {"method": "r²SCAN+U", "program": "our DFT code", "energy_above_hull_meV_per_atom": 7, "magnetic_order": "ferromagnetic"}, "notes_on_the_results": {"notes": ["Within 1.5 eV of the Fermi level the density of states, per eV and atom and averaged over about 0.1 eV, is highest (0.14) at −0.85 eV. Within 1.5 eV of the Fermi level it is lowest (0.054) at the lower end of that range.", "The remaining notes are on the crystal's structure and ground state.", "The crystal lies 7 meV per atom above another structure of this formula, one from the Materials Project in space group R-3c.", "The Mn ions lie on a symmetry axis and, by a rough count from the net moment, may have their d level partly filled, and no run started from a Jahn–Teller distortion that alternates from ion to ion. So r²SCAN+U could have missed a gap that needs such a distortion, or an order of the orbitals or charges.", "The electrons with a U may settle in several states, and this is the lowest that a search found in this cell.", "The crystal comes out as a metal with its U, which suits insulators: a U favours moments, and an order of charges or orbitals that would open a gap can be missed."]}, "run_times": {"this_property": ["Our DFT code, r²SCAN+U single point with density of states, 2 runs (20 atoms, 7×7×7 k-mesh, 12×12×12 k-mesh for the density of states, spin-polarised): 30 to 45 s each on 16 vCPUs.", "Of these, the runs added for the analysis of the shells (methods run: r²SCAN+U) used 12 vCPU-minutes.", "Of these, the runs added for the analysis of the Fermi level (methods run: r²SCAN+U) used 8.0 vCPU-minutes.", "A calculation may also rest on runs that weren't added for it."]}}